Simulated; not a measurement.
{"formula": "CeMn4S8", "space_group": "R-3m", "property": "magnetic ground state among collinear orders", "method": {"name": "r²SCAN", "program": "dft", "known_error": "On compounds of Ce, Yb and the actinides in our tests, it told rightly whether a magnet has a net moment or is an antiferromagnet in 29 of 41, and gave moments to 30 of 43 that have no magnetic order. Its competing phases and elements may have used any of our builds. Put on one zero, their energies agreed within 0.13 meV per atom in nine of ten, but about one magnetic run in fifty ended in another state."}, "notes": ["The moments are spins alone, and a site's is that within a sphere whose radius is about 0.4 of its atom's shortest bond.", "A label such as Mn1 counts that element's sites, in the structure's order.", "Moments that are too large can reverse the polarisation's sign, as they do in iron.", "r²SCAN leaves the 4f electron of trivalent Ce at the Fermi level, which can make an insulator a metal. A partly filled 4f shell has several states in r²SCAN, and a calculation can end in one that is up to 0.1 eV per atom above the lowest.", "In our tests r²SCAN made most magnetic metals' net moments too large, a few by over half. A weak moment can be several times too large, and even a large one may not be real.", "Without a U, r²SCAN can turn an insulating sulfide or selenide with moments into a metal, as r²SCAN did GaV₄S₈ in our tests, though most such metals had no gap in HSE06 either.", "The moment on Ce is the spin alone, without the orbital moment, which opposes the spin and is usually larger."], "caution": "Some of these results are doubtful; see the notes after them.", "structure": {"cell": {"a": 7.037, "c": 19.337}, "sites": [["Ce", "3a", 0, 0, 0], ["Mn", "3b", 0, 0, 0.5], ["Mn", "9d", 0.5, 0, 0.5], ["S", "6c", 0, 0, 0.2324], ["S", "18h", 0.1654, 0.8346, 0.0963]], "relaxed_in": "r²SCAN", "starting_structure": "a calculated one from the Alexandria database"}, "values": {"magnetic_order": "ferrimagnetic", "kind_of_order_is_decided_in_this_method": false, "net_moment_μB_per_formula_unit": 1.88, "magnetisation_T": 0.079, "site_moments_μB": {"Ce": 0.58, "Mn1": 4.01, "Mn2": [3.49, -3.35], "S2": 0.04}, "spin_polarisation_at_fermi_level_percent": -43, "list_of_orders": [{"order": "parallel spins (0.8 μB on Ce)", "energy_meV_per_magnetic_atom": 0}, {"order": "spins opposed in all of the Mn1–Mn2 pairs at 3.53 Å, none of the Mn2–Mn2 pairs at 3.53 Å and all of the Mn1–Mn2 pairs at 6.84 Å (0.4 μB on Ce)", "energy_meV_per_magnetic_atom": 2.6}, {"order": "spins opposed in 1/3 of the Mn1–Mn2 pairs at 3.53 Å, 2/3 of the Mn2–Mn2 pairs at 3.53 Å and 1/3 of the Mn1–Mn2 pairs at 6.84 Å (0.8 μB on Ce)", "energy_meV_per_magnetic_atom": 4.2}, {"order": "the ground state's order (spins opposed in 2/3 of the Mn1–Mn2 pairs at 3.53 Å, 2/3 of the Mn2–Mn2 pairs at 3.53 Å and 2/3 of the Mn1–Mn2 pairs at 6.84 Å)", "energy_meV_per_magnetic_atom": 4.4}]}, "ground_state": {"method": "r²SCAN", "program": "dft", "energy_above_hull_meV_per_atom": 73}, "notes_on_the_results": {"notes": ["By their coarse meshes of k-points, the list's energies can be several meV off.", "The polarisation is averaged over about 0.1 eV, and is negative since it favours the minority spin.", "The magnetic order is undecided, since the lowest states are too close to rank with confidence. One of them has a net moment of 6.0 μB per formula unit, and the values are for another. Mn spins are opposed in 2/3 of the Mn1–Mn2 pairs at 3.52 Å and in 2/3 of the Mn2–Mn2 pairs at 3.52 Å.", "This is the lowest state found from 12 collinear starts. The list's distances and energies, per Ce or Mn atom, are from rougher runs with fewer k-points, on the structure relaxed from parallel spins. With the two compared states relaxed and with the full k-points, this state lies 6.7 meV per Ce or Mn atom below parallel spins. The list leaves out further states, from +12.1 up.", "In its magnetic order, a distortion strains the crystal by up to 0.9% and shifts atoms by up to 0.07 Å, which is averaged out in the structure that is given. Before that averaging, 2/3 of Mn2 has 6 S (2 at 2.37, 2 at 2.41 and 2 at 2.47 Å) and 1/3 has 6 S (2 at 2.36 and 4 at 2.48 Å); Ce has 6 S (2 at 2.73 and 4 at 2.76 Å)."]}}